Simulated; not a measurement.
{"material": "amorphous SiO₂/largely crystalline HfO₂ with an oxide layer of 75% Y and 25% Nb", "family": "dipole layers between amorphous silica and largely crystalline hafnia", "design": {"dopant": "Nb", "codopant": "Y", "share": 75}, "added_cations_1e14_per_cm2": {"Nb": 1.81, "Y": 5.44}, "method": "Learned potentials made this structure. NEP89 quenched the two films, and PET-MAD relaxed them, and then, with every mass set to 25 u, melted the middle of the stack at 5000 K, held it at 3200 K for 4.5 ps, cooled it to 1400 K in 9 ps and then to 100 K, and relaxed it. r²SCAN at 500 eV (PAW, Γ point, dipole correction) then relaxed it for up to 12 steps, towards 0.12 eV/Å. Atoms tagged 0 stayed where the potentials put them, and those tagged 2 moved as one body. The undoped stacks' and crystalline oxides' values were calculated beforehand in the DFT code, with the same PAW files. A threshold shift is the vacuum step of a blank, which is the same stack with a layer of HfO₂, less this stack's.", "check_against_measurements": "This method missed its check: for six elements, differences between mean shifts were 0.32 V off, where 0.25 was allowed and predicting no change gives 0.44. That supports a large change's direction, and not its size. The other quantities are unchecked. No measured shift was compared for Nb. Measured with Y alone, in other stacks: −0.14 V for 0.1 nm of its oxide, and −0.22 V for 0.7 nm (Zheng et al., IEEE Transactions on Electron Devices, 2022).", "limits": "There is no silicon channel, gate metal or fixed charge, and the layer was put at the interface by hand. The potentials have no explicit long-range electrostatics. PET-MAD's energies favour large dipoles more than r²SCAN's do, so it probably exaggerates differences between layers. The slab's free faces can set its gap. The melt's height is fixed by an assumed volume for each oxide, which the added thickness mostly repeats.", "note": "This is one small glass. Its step scatters from glass to glass by 0.6 to 1.2 V, depending on the layer, so only the mean of many is a prediction. A state's shares are as the DFT code divides it among the atoms, and another division would give other shares.", "zero_of_the_shifts": "The blank only adds HfO₂ to HfO₂, which should shift nothing, yet its vacuum step lies 0.26 ± 0.05 V from that of the stack with no layer, for an unknown cause. So the zero of these shifts is unsure by about that much, and those from the blank were mostly more negative than the measured ones.", "threshold_shift_of_all_cells_V": {"mean": -0.374, "standard_error": 0.071, "cells": 128, "mean_from_the_stack_with_no_layer": -0.109}, "r2SCAN": {"vacuum_step_hafnia_less_silica_eV": -0.578, "slab_gap_eV": 3.697, "highest_filled_state_shares": {"O": 0.95, "Si": 0.0, "Hf": 0.04, "Y": 0.0, "Nb": 0.0}, "lowest_empty_state_shares": {"O": 0.34, "Si": 0.0, "Hf": 0.13, "Y": 0.02, "Nb": 0.5}, "threshold_shift_V": -0.818, "largest_force_left_eV_per_angstrom": 0.112, "dopants": {"Nb": {"effective_coordination_number": 4.24, "oxygen_bond_angstrom": 1.881, "share_of_its_oxygens_on_Si": 0.0, "share_of_its_oxygens_on_Hf": 0.67}, "Y": {"effective_coordination_number": 4.89, "oxygen_bond_angstrom": 2.248, "share_of_its_oxygens_on_Si": 0.25, "share_of_its_oxygens_on_Hf": 0.64}}, "Si_O_Si_bridges": 45, "oxygens_on_one_Si": 6, "O_O_bonds": 0}, "structure_from_the_learned_potentials": {"cell_angstrom": [10.5, 10.5, 29.0], "elements": "O O Si O Si O O O O O Si Si O O O O O O O Si O O Si O O O O O Si O O O O Si O Si O Si O O Si O O O Si O O O Si O Si Si Si Si Si O O O O O O O O O Si Si Si Si O Si O Si O O O Hf O O O O O O O Hf Hf O O O O O Hf Hf O O O O O O Hf Hf O O Hf O Hf O O Hf Hf O Hf Hf O O Hf O Hf O O Hf O O O O O O Hf O Hf O O Hf O O O Hf O Hf Hf O O Hf Hf O Y Nb O Y O O O O O O Y O Y O Nb O O Y O O Y O", "tags": "1110110010000111110001001100101010111010100110110100000000110000011111112122121211122221112122111121111112211221122212222121222211221112112221121111111111111111111111", "positions_angstrom": [[0.446, 2.077, 11.865], [10.229, 4.627, 9.283], [1.689, 0.574, 9.207], [2.556, 7.418, 8.49], [2.147, 2.015, 11.72], [3.54, 0.906, 15.718], [2.048, 0.667, 7.663], [3.734, 3.728, 5.729], [1.679, 9.515, 9.631], [0.396, 8.59, 7.445], [4.088, 7.032, 8.139], [5.14, 9.681, 6.61], [4.251, 5.845, 7.052], [3.159, 8.916, 13.826], [5.112, 7.651, 12.314], [8.312, 4.251, 12.354], [0.236, 7.296, 9.698], [0.723, 5.475, 11.511], [7.866, 5.01, 7.34], [4.957, 4.532, 6.414], [5.914, 10.472, 7.812], [8.22, 0.034, 9.014], [1.022, 4.642, 8.303], [4.654, 8.32, 7.349], [6.241, 1.243, 10.231], [6.305, 9.131, 10.048], [7.579, 8.41, 7.641], [7.849, 2.363, 8.079], [10.007, 1.149, 10.873], [9.134, 9.117, 5.568], [2.616, 1.162, 12.929], [1.551, 3.405, 7.391], [7.133, 4.131, 9.761], [1.189, 8.236, 8.793], [2.891, 9.11, 16.869], [10.156, 5.927, 10.307], [6.188, 5.623, 11.638], [7.139, 3.821, 8.159], [2.584, 1.421, 10.258], [9.204, 5.132, 5.197], [2.232, 4.977, 11.026], [6.347, 9.361, 5.535], [3.873, 10.435, 5.937], [2.23, 4.894, 9.391], [4.895, 6.51, 11.156], [7.524, 7.031, 5.454], [7.377, 10.373, 12.162], [0.199, 1.145, 9.416], [2.306, 0.413, 6.079], [4.828, 10.166, 12.06], [7.704, 5.474, 5.792], [7.001, 9.549, 8.635], [0.225, 5.644, 5.585], [2.143, 3.384, 5.849], [7.676, 8.526, 6.015], [5.615, 3.677, 7.63], [6.231, 4.824, 5.385], [2.024, 1.841, 5.346], [4.899, 6.755, 9.543], [8.658, 1.988, 10.675], [0.423, 7.21, 5.129], [0.58, 5.734, 7.178], [1.295, 9.807, 5.413], [1.266, 4.502, 5.02], [0.193, 8.676, 5.853], [6.141, 10.371, 11.141], [7.592, 4.924, 11.11], [7.687, 1.506, 9.472], [8.61, 6.123, 10.637], [8.751, 9.609, 12.564], [9.325, 10.268, 13.929], [4.613, 8.983, 13.186], [9.235, 6.933, 22.145], [9.857, 10.145, 11.454], [7.486, 9.686, 23.919], [5.738, 8.397, 23.539], [0.322, 10.175, 16.083], [2.24, 4.413, 21.956], [0.836, 5.988, 20.314], [3.989, 2.003, 23.978], [6.339, 3.146, 17.055], [7.187, 2.945, 19.728], [8.947, 2.726, 17.8], [9.242, 3.154, 23.543], [0.487, 0.569, 22.445], [5.743, 4.405, 21.959], [0.491, 2.003, 23.972], [8.456, 8.05, 12.727], [0.723, 0.75, 20.272], [4.117, 6.51, 15.863], [9.236, 8.398, 23.538], [8.938, 9.251, 19.809], [3.983, 9.687, 23.913], [7.487, 7.246, 23.966], [2.299, 1.55, 17.966], [3.948, 0.604, 20.422], [9.453, 5.175, 15.213], [0.511, 8.756, 19.579], [7.487, 5.814, 22.439], [8.112, 3.804, 16.269], [7.524, 0.303, 20.178], [1.298, 2.558, 15.161], [5.466, 9.614, 19.776], [5.619, 5.475, 18.295], [2.398, 1.852, 19.949], [3.984, 7.248, 23.965], [3.987, 4.443, 23.911], [2.419, 4.833, 19.393], [9.557, 6.707, 16.492], [0.483, 9.689, 23.91], [3.986, 5.816, 22.439], [8.859, 10.018, 15.826], [7.386, 5.573, 20.266], [7.491, 2.001, 23.98], [3.988, 0.569, 22.451], [0.489, 4.444, 23.907], [5.083, 4.711, 16.428], [5.741, 9.656, 21.961], [2.238, 6.936, 22.141], [5.742, 3.152, 23.546], [2.24, 1.684, 22.157], [3.849, 3.345, 19.836], [5.737, 6.93, 22.149], [5.55, 0.539, 18.353], [2.235, 9.659, 21.955], [9.24, 4.408, 21.956], [2.24, 3.155, 23.541], [5.74, 1.68, 22.164], [7.418, 1.402, 18.319], [6.715, 5.354, 15.445], [9.238, 1.684, 22.159], [7.489, 0.566, 22.452], [1.009, 3.429, 19.596], [8.905, 7.799, 18.236], [3.768, 8.618, 19.741], [2.236, 8.4, 23.535], [5.733, 8.904, 14.396], [5.703, 4.215, 19.896], [0.486, 5.818, 22.434], [7.492, 4.442, 23.914], [9.231, 9.659, 21.959], [7.095, 6.916, 18.668], [2.106, 7.781, 20.21], [0.488, 7.248, 23.961], [0.905, 10.382, 18.108], [2.783, 2.601, 16.21], [7.214, 0.446, 16.366], [1.895, 0.012, 14.519], [0.942, 7.095, 15.955], [3.842, 5.887, 20.4], [9.098, 10.464, 18.158], [7.202, 8.266, 20.16], [3.023, 4.238, 17.428], [8.733, 2.576, 14.898], [5.188, 9.986, 16.441], [4.08, 3.506, 15.209], [6.994, 7.063, 13.921], [2.302, 6.724, 18.375], [2.667, 7.318, 16.645], [2.532, 3.584, 11.764], [8.396, 8.036, 15.572], [9.955, 3.609, 13.642], [8.6, 5.372, 17.752], [5.876, 8.409, 17.969], [9.259, 4.064, 19.591], [3.422, 5.942, 11.497]]}, "structure_after_r2SCAN": {"cell_angstrom": [10.5, 10.5, 29.0], "elements": "O O Si O Si O O O O O Si Si O O O O O O O Si O O Si O O O O O Si O O O O Si O Si O Si O O Si O O O Si O O O Si O Si Si Si Si Si O O O O O O O O O Si Si Si Si O Si O Si O O O Hf O O O O O O O Hf Hf O O O O O Hf Hf O O O O O O Hf Hf O O Hf O Hf O O Hf Hf O Hf Hf O O Hf O Hf O O Hf O O O O O O Hf O Hf O O Hf O O O Hf O Hf Hf O O Hf Hf O Y Nb O Y O O O O O O Y O Y O Nb O O Y O O Y O", "tags": "1110110010000111110001001100101010111010100110110100000000110000011111112122121211122221112122111121111112211221122212222121222211221112112221121111111111111111111111", "positions_angstrom": [[0.462, 2.153, 11.799], [10.222, 4.619, 9.271], [1.673, 0.587, 9.196], [2.556, 7.418, 8.49], [2.155, 2.063, 11.667], [3.525, 1.11, 15.572], [2.048, 0.667, 7.663], [3.734, 3.728, 5.729], [1.655, 9.529, 9.629], [0.396, 8.59, 7.445], [4.088, 7.032, 8.139], [5.14, 9.681, 6.61], [4.251, 5.845, 7.052], [3.103, 8.966, 13.75], [5.07, 7.716, 12.273], [8.329, 4.279, 12.281], [0.24, 7.29, 9.687], [0.708, 5.48, 11.491], [7.866, 5.01, 7.34], [4.957, 4.532, 6.414], [5.914, 10.472, 7.812], [8.217, 0.038, 9.009], [1.022, 4.642, 8.303], [4.654, 8.32, 7.349], [6.22, 1.274, 10.18], [6.294, 9.148, 10.041], [7.579, 8.41, 7.641], [7.849, 2.363, 8.079], [10.011, 1.223, 10.832], [9.134, 9.117, 5.568], [2.621, 1.195, 12.858], [1.551, 3.405, 7.391], [7.099, 4.163, 9.744], [1.189, 8.236, 8.793], [2.857, 9.332, 16.691], [10.135, 5.928, 10.286], [6.182, 5.686, 11.621], [7.139, 3.821, 8.159], [2.578, 1.456, 10.209], [9.204, 5.132, 5.197], [2.227, 5.01, 11.01], [6.347, 9.361, 5.535], [3.873, 10.435, 5.937], [2.227, 4.911, 9.377], [4.879, 6.55, 11.145], [7.524, 7.031, 5.454], [7.343, 10.445, 12.116], [0.192, 1.184, 9.371], [2.306, 0.413, 6.079], [4.769, 10.218, 11.969], [7.704, 5.474, 5.792], [7.001, 9.549, 8.635], [0.225, 5.644, 5.585], [2.143, 3.384, 5.849], [7.676, 8.526, 6.015], [5.615, 3.677, 7.63], [6.231, 4.824, 5.385], [2.024, 1.841, 5.346], [4.904, 6.766, 9.529], [8.652, 2.038, 10.636], [0.423, 7.21, 5.129], [0.58, 5.734, 7.178], [1.295, 9.807, 5.413], [1.266, 4.502, 5.02], [0.193, 8.676, 5.853], [6.109, 10.416, 11.102], [7.57, 4.966, 11.082], [7.681, 1.51, 9.461], [8.585, 6.156, 10.574], [8.737, 9.707, 12.508], [9.265, 10.412, 13.859], [4.554, 9.062, 13.114], [9.259, 7.181, 21.977], [9.848, 10.224, 11.405], [7.51, 9.934, 23.75], [5.762, 8.645, 23.371], [0.298, 10.338, 15.969], [2.264, 4.661, 21.787], [0.853, 6.234, 20.143], [4.013, 2.251, 23.809], [6.327, 3.351, 16.905], [7.175, 3.199, 19.571], [8.948, 2.964, 17.678], [9.266, 3.402, 23.375], [0.511, 0.817, 22.276], [5.768, 4.653, 21.79], [0.515, 2.251, 23.804], [8.48, 8.141, 12.641], [0.74, 0.989, 20.105], [4.12, 6.704, 15.699], [9.26, 8.646, 23.369], [8.958, 9.492, 19.653], [4.007, 9.935, 23.745], [7.511, 7.494, 23.797], [2.299, 1.778, 17.806], [3.972, 0.85, 20.254], [9.462, 5.365, 15.074], [0.524, 8.988, 19.427], [7.511, 6.062, 22.271], [8.11, 4.024, 16.142], [7.543, 0.547, 20.026], [1.282, 2.796, 14.999], [5.482, 9.852, 19.622], [5.652, 5.708, 18.119], [2.418, 2.094, 19.788], [4.009, 7.496, 23.797], [4.011, 4.691, 23.742], [2.429, 5.071, 19.223], [9.577, 6.908, 16.333], [0.507, 9.937, 23.741], [4.01, 6.064, 22.271], [8.827, 10.193, 15.764], [7.4, 5.826, 20.097], [7.516, 2.249, 23.812], [4.012, 0.817, 22.283], [0.513, 4.692, 23.738], [5.072, 4.909, 16.28], [5.765, 9.904, 21.792], [2.262, 7.184, 21.973], [5.766, 3.4, 23.377], [2.264, 1.932, 21.988], [3.863, 3.593, 19.656], [5.761, 7.178, 21.98], [5.546, 0.779, 18.209], [2.259, 9.907, 21.787], [9.264, 4.656, 21.787], [2.264, 3.403, 23.373], [5.765, 1.928, 21.995], [7.412, 1.65, 18.185], [6.708, 5.544, 15.302], [9.262, 1.932, 21.991], [7.513, 0.814, 22.284], [1.022, 3.675, 19.428], [8.936, 8.044, 18.064], [3.792, 8.853, 19.581], [2.26, 8.648, 23.366], [5.685, 9.066, 14.302], [5.705, 4.478, 19.739], [0.511, 6.066, 22.265], [7.516, 4.69, 23.745], [9.256, 9.907, 21.79], [7.122, 7.161, 18.499], [2.128, 8.022, 20.048], [0.512, 7.496, 23.793], [0.922, 10.609, 17.965], [2.774, 2.813, 16.04], [7.201, 0.672, 16.235], [1.89, 0.09, 14.47], [0.949, 7.292, 15.765], [3.865, 6.121, 20.229], [9.096, 10.704, 18.004], [7.229, 8.508, 19.994], [3.029, 4.455, 17.253], [8.744, 2.747, 14.828], [5.195, 10.228, 16.31], [4.082, 3.698, 15.042], [6.969, 7.24, 13.853], [2.342, 6.964, 18.204], [2.67, 7.53, 16.459], [2.568, 3.62, 11.721], [8.354, 8.211, 15.459], [10.001, 3.736, 13.58], [8.601, 5.61, 17.599], [5.897, 8.655, 17.803], [9.264, 4.315, 19.445], [3.397, 6.0, 11.475]]}, "run_times": ["melt and quench of 2 cells with the learned potential PET-MAD, 64 runs (166 atoms): 2,129 to 5,341 s each on 4 vCPUs (AMD EPYC, Intel Xeon).", "r²SCAN relaxation, 128 runs (166 atoms): 112 to 781 s each on 16 vCPUs (AMD EPYC, Intel Xeon).", "HSE06 single point, 4 runs (166 atoms): 390 to 720 s each on 16 vCPUs (AMD EPYC, Intel Xeon)."]}